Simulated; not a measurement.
{"formula": "Y4Ni2Ge4Bi", "space_group": "C2/m", "property": "relaxed structure and formation energy", "method": {"name": "r²SCAN", "program": "dft", "known_error": "On alloys and other crystals with few anions or none in our tests, it missed measured formation enthalpies by 0.05 eV per atom and volumes by 1.5% on average. Its competing phases and elements may have used any of our builds. Put on one zero, their energies agreed within 0.13 meV per atom in nine of ten, but about one magnetic run in fifty ended in another state."}, "notes": ["A learned potential took the relaxation's first steps, and DFT finished it. No distortion of lower symmetry was looked for, except any that an order of spins or orbitals brings, so the crystal may be unstable against one.", "The values with spin–orbit coupling rest on a further run, with no atom moved. All the others leave it out.", "The hull is built from a list of measured and predicted phases of these elements, in the same method. Most of those were relaxed by a learned potential and then loosely by DFT, which in a few left the potential's cell as it was.", "In our tests the cohesive energies of 22 transition metals missed by 0.4 eV per atom on average, and a compound carries its elements' errors in proportion.", "Without spin–orbit coupling, which lowers free atoms of Tl, Pb, Bi and Po, the cohesive energy is too high.", "The states at the Fermi level are averaged over about 0.1 eV.", "A label such as Y1 counts that element's sites, in the structure's order.", "Our list of phases has no other structure of this formula, so none was compared."], "values": {"formation_energy_eV_per_atom": -0.82, "energy_above_hull_meV_per_atom": 66, "cohesive_energy_eV_per_atom": 4.78, "band_gap_eV": 0.0, "states_at_fermi_level_per_eV_per_atom": 0.35, "unenhanced_sommerfeld_coefficient_mJ_per_K2_per_mol_of_atoms": 0.83, "density_g_per_cm3": 7.18, "volume_Å3_per_atom": 20.44, "magnetic_order": "none", "formation_energy_with_spin_orbit_eV_per_atom": -0.812, "band_gap_with_spin_orbit_eV": 0.0, "states_at_fermi_level_with_spin_orbit_per_eV_per_atom": 0.36, "dimensions_of_bonding": 3, "is_polar": false, "nearest_neighbours_Å": {"Ni–Ge": 2.39, "Y–Ge": 2.93, "Ge–Bi": 3.05}, "neighbours": {"Y1": "5 Ge (2 at 2.93, 1 at 2.95 and 2 at 3.10 Å), 3 Ni (1 at 3.15 and 2 at 3.45 Å), 2 Bi at 3.38 Å and 5 Y at 3.48 to 3.82 Å", "Y2": "7 Ge at 2.93 to 3.29 Å, 3 Ni (2 at 3.00 and 1 at 3.04 Å), 2 Bi at 3.41 Å and 4 Y (2 at 3.73, 1 at 3.74 and 1 at 3.82 Å)", "Ni": "4 Ge (2 at 2.39, 1 at 2.41 and 1 at 2.50 Å), 4 Y (2 at 3.00, 1 at 3.04 and 1 at 3.15 Å) and 2 Ni at 3.11 Å", "Ge1": "1 Ni at 2.41 Å, 1 Ge at 2.55 Å (Ni–Ge–Ge 120°), 6 Y (4 at 2.93 and 2 at 3.22 Å) and 1 Bi at 3.05 Å", "Ge2": "3 Ni (2 at 2.39 and 1 at 2.50 Å), 6 Y at 2.95 to 3.29 Å and 1 Bi at 3.23 Å", "Bi": "4 Ge (2 at 3.05 and 2 at 3.23 Å) and 8 Y (4 at 3.38 and 4 at 3.41 Å)"}, "lowest_mixture_of_other_formulas": [{"formula": "YNi2Ge2", "space_group": "I4/mmm", "share_of_atoms": 0.455, "formation_energy_eV_per_atom": -0.717, "structure_is_from": "the Materials Project"}, {"formula": "YGe", "space_group": "Cmcm", "share_of_atoms": 0.364, "formation_energy_eV_per_atom": -0.977, "structure_is_from": "the Materials Project"}, {"formula": "YBi", "space_group": "Fm-3m", "share_of_atoms": 0.182, "formation_energy_eV_per_atom": -1.128, "structure_is_from": "the Materials Project"}], "energy_above_that_mixture_meV_per_atom": 66}, "structure": {"cell": {"a": 15.742, "b": 4.195, "c": 7.219, "beta": 109.38}, "sites": [["Y", "4i", 0.3435, 0, 0.0644], ["Y", "4i", 0.4092, 0, 0.6127], ["Ni", "4i", 0.2177, 0, 0.6215], ["Ge", "4i", 0.0699, 0, 0.6529], ["Ge", "4i", 0.2096, 0, 0.2704], ["Bi", "2a", 0, 0, 0]], "relaxed_in": "r²SCAN", "before_relaxation": {"source": "a calculated one, made by putting other elements into a structure from the Materials Project or the Crystallography Open Database and relaxing it with the learned potential PET-OMat", "space_group": "C2/m", "cell": {"a": 15.785, "b": 4.232, "c": 7.186, "beta": 109.07}, "sites": [["Y", "4i", 0.343, 0, 0.0634], ["Y", "4i", 0.4077, 0, 0.6065], ["Ni", "4i", 0.2159, 0, 0.6373], ["Ge", "4i", 0.0672, 0, 0.6573], ["Ge", "4i", 0.209, 0, 0.2769], ["Bi", "2a", 0, 0, 0]]}}, "notes_on_the_results": {"notes": ["The formation energy is relative to hcp Y (ferromagnetic in r²SCAN, unlike the real metal; the moments lower that metal by about 40 meV per Y atom), ferromagnetic fcc Ni, diamond Ge and rhombohedral Bi.", "No lower state came from starting with parallel or opposed spins."]}, "run_times": {"relaxation_and_ground_state": ["The learned potential PET-OMat, first guess at the structure, which DFT may not use (11 atoms): 10 s on 4 vCPUs (AMD EPYC).", "r²SCAN single point, 3 runs (11 atoms): from 15 s (160 k-points, light settings) to 22 s (48 k-points, spin-polarised) on 4 vCPUs (AMD EPYC), summing to 53 s.", "r²SCAN single point, 9 runs: from 9 s (11 atoms, 160 k-points, spin-polarised, light settings) to 33 s (22 atoms, 98 k-points, spin-polarised, light settings) on 16 vCPUs (AMD EPYC), summing to 2.6 min.", "r²SCAN relaxation (11 atoms, 200 k-points, 6 steps): 25 s on 16 vCPUs (AMD EPYC).", "r²SCAN single point with band energies (11 atoms, 192 k-points, bands at 282 k-points): 17 s on 16 vCPUs (AMD EPYC).", "r²SCAN single point with density of states (11 atoms, 80 k-points, 640-point k-mesh for the density of states): 14 s on 16 vCPUs (AMD EPYC).", "r²SCAN+SOC single point with density of states (11 atoms, 80 k-points, 640-point k-mesh for the density of states): 49 s on 16 vCPUs (AMD EPYC).", "Together these used 74 vCPU-minutes."]}}